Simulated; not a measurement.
{"formula": "CsRbGeO3", "space_group": "C2/m", "property": "orbital make-up of the electronic states", "method": {"name": "r²SCAN, with Löwdin's projections of the states", "program": "our DFT code", "known_error": "In our tests on 61 crystals, our DFT code and VASP agreed within 0.05 eV on a centre and 1 point on a share nine times in ten, but another choice of orbitals often changes a share by 10 to 60% of itself, and typically moves a centre by 0.1 eV, or by 0.3 for an early metal's d and 0.7 for a metal's p."}, "notes": ["Our DFT code projects the states on free atoms' orbitals, made orthogonal by Löwdin's method, and our own script averages over energy, so counts and shares are approximate.", "A shell's centre is the mean energy of the middle 80% of its filled states, over all its element's atoms, and its marks are the means around their 10% and 90% points. Its count includes its share of the bonds, so a formally empty shell has one too.", "What a shell has below the lowest energy that is counted, as in the 2s bands of N, O and F, is left out, so its count can be short.", "Energies are from the valence-band top, and states are counted down to −12 eV, or −17 for Cs 5p, Rb 4p and Ge 4s. A shell may have gaps between its marks, so its centre is a mean and needn't be a level. Weight in a distant band can pull a mark far out, and the centre too.", "The shares of the highest filled and the lowest empty state are means over any states that are degenerate with them. Those within 0.3 eV can differ, since a flatter band nearby can outweigh that state.", "The empty d shell of Cs isn't projected on, so the other atoms' shares take in part of that weight.", "These states are calculated without spin–orbit coupling, which would split Cs 5p and Rb 4p.", "The remaining notes are on the crystal's structure and ground state.", "The gap in r²SCAN is typically 20 to 30% too narrow, by our tests."], "caution": "Some of these results are doubtful; see the notes after them.", "structure": {"cell": {"a": 11.945, "b": 6.232, "c": 8.507, "beta": 128.42}, "sites": [["Cs", "4i", 0.1896, 0, 0.7939], ["Rb", "4i", 0.4395, 0, 0.6654], ["Ge", "4i", 0.1233, 0, 0.1872], ["O", "4g", 0, 0.2058, 0], ["O", "4i", 0.1235, 0, 0.3891], ["O", "4i", 0.2853, 0, 0.2336]], "relaxed_in": "r²SCAN", "starting_structure": "a calculated one, made by putting other elements into a structure from the Materials Project or the Crystallography Open Database and relaxing it with the learned potential PET-OMat"}, "values": {"filled_shells": {"Cs 5p": {"electrons_per_atom": 5.9, "centre_eV": -6.72, "lower_mark_eV": -7.0, "upper_mark_eV": -6.1}, "Rb 4p": {"electrons_per_atom": 6.0, "centre_eV": -9.15, "lower_mark_eV": -9.3, "upper_mark_eV": -9.0}, "Ge 4s": {"electrons_per_atom": 0.6, "centre_eV": -6.13, "lower_mark_eV": -9.6, "upper_mark_eV": -4.6}, "Ge 4p": {"electrons_per_atom": 1.0, "centre_eV": -3.06, "lower_mark_eV": -5.0, "upper_mark_eV": -1.2}, "O 2p": {"electrons_per_atom": 5.1, "centre_eV": -1.42, "lower_mark_eV": -4.7, "upper_mark_eV": -0.1}}, "shares_within_0.3_eV_of_the_valence_band_top_percent": {"O 2p": 96, "the rest": 4}, "shares_within_0.3_eV_of_the_conduction_band_bottom_percent": {"O 2p": 11, "Ge 4s": 9, "the rest": 80}, "shares_of_the_highest_filled_state_percent": {"O 2p": 96, "the rest": 4}, "shares_of_the_lowest_empty_state_percent": {"O 2p": 9, "Ge 4s": 7, "the rest": 83}}, "ground_state": {"method": "r²SCAN", "program": "our DFT code", "energy_above_hull_meV_per_atom": 2, "magnetic_order": "none"}, "notes_on_the_results": {"notes": ["The highest energy at which Cs 5p holds most of the states is −6.39 eV, with no empty range between that and the next filled states. The highest energy at which Rb 4p holds most of the states is −9.04 eV, and the next band begins 1.90 eV above that.", "The rest of the states lies in shells that aren't named, such as most elements' outer s, or in no orbital, as between the atoms. At the conduction-band bottom it is so large that the named shells are a poor description. Most metals' empty p shells aren't projected on, so their neighbours' counts and shares take in part of that weight."]}, "run_times": {"this_property": ["Our DFT code, r²SCAN single point with density of states (12 atoms, 5×5×5 k-mesh, 11×11×11 k-mesh for the density of states): 50 s on 16 vCPUs (Intel Xeon)."]}}